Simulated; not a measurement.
{"material": "amorphous SiO₂/largely crystalline HfO₂ with an oxide layer of Ag, at 10.9×10¹⁴ cations/cm²", "family": "thinner and thicker dipole layers between amorphous silica and largely crystalline hafnia", "design": {"dopant": "Ag", "codopant": null, "share": 50, "cations": 12}, "added_cations_1e14_per_cm2": {"Ag": 10.88}, "method": "Learned potentials made this structure. NEP89 quenched the two films, and PET-MAD relaxed them, and then, with every mass set to 25 u, melted the middle of the stack at 5000 K, held it at 3200 K for 4.5 ps, cooled it to 1400 K in 9 ps and then to 100 K, and relaxed it. r²SCAN at 500 eV (PAW, Γ point, dipole correction) then relaxed it for up to 12 steps, towards 0.12 eV/Å. Atoms tagged 0 stayed where the potentials put them, and those tagged 2 moved as one body. The undoped stacks' and crystalline oxides' values were calculated beforehand in the DFT code, with the same PAW files. A threshold shift is the vacuum step of a blank, which is the same stack with a layer of HfO₂, less this stack's. The blank's layer has as many cations as this one. What HSE06 adds to the blank is taken from a blank with eight. No cell was tested for whether bonds still join the silica to the hafnia.", "check_against_measurements": "At this dose the method failed its check. With La, Al and Y, mean shifts from the blank were 0.37 V off, where predicting no shift gives 0.29, though the three came out in the measured order. From the stack with no layer, which wasn't the check's zero, they were 0.20 V off. The measured values were interpolated or scaled from other doses, and the other elements and quantities are unchecked at this one. No measured shift was compared for Ag.", "limits": "There is no silicon channel, gate metal or fixed charge, and the layer was put at the interface by hand. The potentials have no explicit long-range electrostatics. PET-MAD's energies favour large dipoles more than r²SCAN's do, so it probably exaggerates differences between layers. The slab's free faces can set its gap. The melt's height is fixed by an assumed volume for each oxide, which the added thickness mostly repeats.", "note": "This is one small glass. Its step scatters from glass to glass by 0.6 to 1.2 V, depending on the layer, so only the mean of many is a prediction. A state's shares are as the DFT code divides it among the atoms, and another division would give other shares.", "zero_of_the_shifts": "The blank only adds HfO₂ to HfO₂, which should shift nothing, yet its vacuum step lies 0.41 ± 0.05 V from that of the stack with no layer, for an unknown cause. So the zero of these shifts is unsure by about that much, and those from the blank were mostly more negative than the measured ones.", "threshold_shift_of_all_cells_V": {"mean": -1.134, "standard_error": 0.082, "cells": 111, "mean_from_the_stack_with_no_layer": -0.73}, "r2SCAN": {"vacuum_step_hafnia_less_silica_eV": 0.986, "slab_gap_eV": 1.452, "highest_filled_state_shares": {"O": 0.42, "Si": 0.01, "Hf": 0.01, "Ag": 0.56}, "lowest_empty_state_shares": {"O": 0.41, "Si": 0.07, "Hf": 0.01, "Ag": 0.51}, "threshold_shift_V": -2.909, "largest_force_left_eV_per_angstrom": 0.354, "dopants": {"Ag": {"effective_coordination_number": 2.93, "oxygen_bond_angstrom": 2.277, "share_of_its_oxygens_on_Si": 0.68, "share_of_its_oxygens_on_Hf": 0.41}}, "Si_O_Si_bridges": 41, "oxygens_on_one_Si": 13, "O_O_bonds": 0}, "structure_from_the_learned_potentials": {"cell_angstrom": [10.5, 10.5, 29.0], "elements": "O O O O O O Si O Si Si Si O O O O O Si Si Si O O O O O O Si Si Si O O O Si O O O O Si O O O O Si O O O O Si Si O O Si Si O O Si O O O O O Si Si Si Si O O O Si O O O Si O O Hf O O Hf Hf Hf O O O Hf O O O O Hf O O O Hf O O Hf O O O O Hf O Hf O O Hf O O O O O O Hf Hf Hf O Hf Hf O O O Hf Hf O Hf O O O Hf O Hf O O O O O O O O Hf Hf O O Hf O Ag O Ag Ag Ag O O Ag Ag Ag Ag Ag O Ag O Ag Ag", "tags": "010001100100101110101101100111011110100001101111011100001100000110101010222211121121122122122121222111221222211122111111122211121211212121222211111111111111111111", "positions_angstrom": [[2.609, 7.785, 8.062], [4.886, 0.671, 10.224], [5.663, 5.964, 8.279], [4.306, 8.141, 6.113], [8.296, 1.01, 5.95], [7.983, 8.591, 11.603], [8.59, 0.714, 14.146], [8.242, 5.737, 7.274], [5.286, 4.387, 8.212], [9.296, 4.245, 11.19], [10.488, 8.053, 6.227], [6.395, 3.799, 7.203], [3.888, 2.687, 11.82], [2.153, 3.563, 5.493], [5.146, 3.609, 9.621], [1.294, 9.837, 9.053], [3.807, 3.733, 10.634], [8.825, 5.439, 5.787], [1.315, 8.222, 8.898], [3.838, 4.085, 7.55], [1.503, 7.588, 10.386], [6.14, 6.592, 11.911], [0.274, 1.742, 5.783], [9.395, 5.127, 12.453], [3.533, 7.353, 12.386], [6.728, 1.001, 6.28], [0.624, 3.317, 6.028], [4.604, 6.129, 12.33], [7.514, 7.02, 9.63], [5.518, 8.724, 10.663], [6.477, 1.127, 7.908], [5.886, 0.123, 9.09], [10.038, 1.452, 14.112], [7.321, 10.455, 9.899], [5.058, 10.448, 12.773], [6.797, 8.0, 7.298], [0.975, 3.437, 9.182], [1.538, 8.068, 5.71], [9.853, 0.628, 7.978], [2.889, 5.972, 6.038], [6.051, 10.086, 5.856], [5.295, 7.667, 17.334], [0.741, 1.902, 9.645], [4.785, 4.361, 5.134], [1.246, 8.554, 12.842], [2.445, 3.764, 9.723], [2.306, 8.22, 11.709], [0.168, 0.429, 9.363], [9.567, 6.902, 5.489], [10.396, 4.357, 10.017], [8.283, 10.141, 11.203], [6.78, 7.714, 10.938], [9.976, 4.324, 5.458], [4.895, 9.647, 8.178], [7.15, 6.618, 8.091], [6.222, 2.207, 5.296], [4.798, 5.346, 13.736], [9.77, 10.421, 10.608], [7.487, 4.775, 5.024], [0.604, 3.731, 7.582], [3.409, 4.463, 6.016], [5.507, 8.925, 6.86], [6.265, 3.812, 5.582], [4.602, 9.964, 11.341], [3.958, 5.251, 11.152], [0.049, 7.833, 7.879], [8.066, 0.536, 12.548], [2.859, 7.511, 6.478], [8.148, 3.213, 10.929], [9.984, 9.557, 5.878], [3.049, 9.573, 11.19], [9.77, 0.587, 6.371], [8.826, 3.595, 21.962], [1.833, 8.846, 21.968], [7.076, 10.26, 22.447], [3.576, 1.2, 23.976], [10.312, 5.025, 20.267], [4.481, 2.486, 17.314], [1.921, 0.872, 19.669], [5.328, 2.347, 23.55], [10.357, 7.965, 16.716], [3.776, 1.486, 18.94], [3.581, 8.891, 23.927], [10.126, 3.735, 18.64], [3.256, 3.916, 16.57], [1.829, 6.124, 22.159], [7.079, 6.451, 23.971], [2.788, 6.69, 19.481], [7.078, 5.01, 22.446], [1.828, 3.596, 21.964], [8.223, 8.06, 18.642], [5.331, 3.593, 21.963], [3.577, 10.259, 22.45], [8.602, 9.781, 14.902], [8.828, 8.844, 21.965], [8.449, 8.594, 16.517], [0.079, 6.451, 23.973], [5.326, 0.873, 22.161], [7.078, 1.201, 23.972], [8.383, 6.743, 15.651], [10.14, 6.05, 16.441], [1.047, 2.421, 18.921], [8.827, 2.348, 23.547], [3.579, 3.642, 23.921], [6.036, 1.011, 17.863], [1.83, 7.595, 23.551], [1.828, 0.874, 22.16], [0.077, 1.202, 23.974], [3.58, 6.449, 23.972], [0.155, 10.484, 20.354], [8.863, 5.435, 18.075], [4.626, 4.247, 18.721], [0.078, 10.261, 22.45], [3.578, 5.01, 22.445], [8.924, 9.663, 19.595], [8.714, 0.025, 17.766], [6.625, 4.637, 18.548], [3.092, 5.461, 17.892], [7.232, 5.416, 20.293], [3.856, 7.03, 16.846], [3.659, 1.344, 15.842], [5.329, 7.596, 23.547], [1.828, 2.347, 23.549], [0.077, 8.892, 23.925], [5.258, 10.458, 19.413], [1.795, 9.745, 18.475], [4.994, 8.785, 18.48], [8.828, 0.871, 22.159], [1.857, 8.313, 19.913], [5.326, 8.845, 21.962], [7.888, 1.876, 17.173], [7.115, 10.284, 20.26], [5.329, 6.122, 22.157], [8.111, 3.016, 18.843], [7.076, 8.893, 23.922], [6.354, 3.36, 16.848], [7.078, 3.644, 23.923], [3.422, 10.0, 20.41], [0.075, 3.643, 23.92], [0.078, 5.011, 22.446], [8.829, 7.596, 23.55], [8.829, 6.123, 22.159], [10.406, 7.904, 19.953], [8.955, 6.442, 19.868], [6.258, 8.449, 16.254], [0.258, 6.736, 13.38], [0.525, 5.192, 14.916], [0.946, 10.427, 13.728], [5.54, 9.465, 14.547], [6.137, 3.446, 14.428], [6.135, 6.371, 17.802], [1.036, 5.149, 17.741], [6.588, 6.153, 14.725], [6.207, 2.255, 11.912], [3.661, 1.969, 13.823], [8.041, 2.558, 8.854], [2.87, 9.908, 16.524], [7.569, 1.684, 15.005], [1.28, 2.275, 15.764], [9.643, 2.916, 16.776], [2.662, 4.783, 14.505], [9.32, 3.708, 14.333]]}, "structure_after_r2SCAN": {"cell_angstrom": [10.5, 10.5, 29.0], "elements": "O O O O O O Si O Si Si Si O O O O O Si Si Si O O O O O O Si Si Si O O O Si O O O O Si O O O O Si O O O O Si Si O O Si Si O O Si O O O O O Si Si Si Si O O O Si O O O Si O O Hf O O Hf Hf Hf O O O Hf O O O O Hf O O O Hf O O Hf O O O O Hf O Hf O O Hf O O O O O O Hf Hf Hf O Hf Hf O O O Hf Hf O Hf O O O Hf O Hf O O O O O O O O Hf Hf O O Hf O Ag O Ag Ag Ag O O Ag Ag Ag Ag Ag O Ag O Ag Ag", "tags": "010001100100101110101101100111011110100001101111011100001100000110101010222211121121122122122121222111221222211122111111122211121211212121222211111111111111111111", "positions_angstrom": [[2.609, 7.785, 8.062], [4.896, 0.743, 10.151], [5.663, 5.964, 8.279], [4.306, 8.141, 6.113], [8.296, 1.01, 5.95], [7.987, 8.62, 11.573], [8.686, 0.828, 13.914], [8.242, 5.737, 7.274], [5.286, 4.387, 8.212], [9.091, 4.435, 11.062], [10.488, 8.053, 6.227], [6.395, 3.799, 7.203], [3.668, 2.732, 11.688], [2.153, 3.563, 5.493], [5.099, 3.644, 9.624], [1.356, 9.886, 8.945], [3.723, 3.832, 10.574], [8.825, 5.439, 5.787], [1.321, 8.259, 8.893], [3.838, 4.085, 7.55], [1.458, 7.704, 10.407], [6.064, 6.676, 11.848], [0.274, 1.742, 5.783], [9.046, 5.507, 12.18], [3.473, 7.434, 12.365], [6.728, 1.001, 6.28], [0.624, 3.317, 6.028], [4.536, 6.21, 12.275], [7.511, 7.05, 9.616], [5.538, 8.832, 10.616], [6.477, 1.127, 7.908], [5.896, 0.109, 9.078], [10.109, 1.585, 13.783], [7.371, 10.434, 9.804], [5.109, 10.645, 12.667], [6.797, 8.0, 7.298], [0.919, 3.482, 9.19], [1.538, 8.068, 5.71], [9.853, 0.628, 7.978], [2.889, 5.972, 6.038], [6.051, 10.086, 5.856], [5.369, 7.779, 17.051], [0.742, 1.932, 9.639], [4.785, 4.361, 5.134], [1.216, 8.747, 12.869], [2.377, 3.907, 9.648], [2.254, 8.343, 11.747], [0.221, 0.444, 9.337], [9.567, 6.902, 5.489], [10.309, 4.368, 10.0], [8.32, 10.148, 11.116], [6.762, 7.77, 10.909], [9.976, 4.324, 5.458], [4.895, 9.647, 8.178], [7.15, 6.618, 8.091], [6.222, 2.207, 5.296], [4.757, 5.392, 13.648], [9.823, 10.348, 10.533], [7.487, 4.775, 5.024], [0.604, 3.731, 7.582], [3.409, 4.463, 6.016], [5.507, 8.925, 6.86], [6.265, 3.812, 5.582], [4.596, 10.071, 11.301], [3.907, 5.346, 11.078], [0.049, 7.833, 7.879], [8.083, 0.652, 12.349], [2.859, 7.511, 6.478], [7.94, 3.413, 10.758], [9.984, 9.557, 5.878], [3.053, 9.652, 11.169], [9.77, 0.587, 6.371], [8.883, 3.713, 21.629], [1.89, 8.964, 21.636], [7.134, 10.378, 22.114], [3.634, 1.318, 23.643], [10.392, 5.186, 19.94], [4.616, 2.62, 17.123], [1.967, 1.066, 19.429], [5.385, 2.465, 23.217], [10.398, 8.073, 16.418], [3.865, 1.633, 18.732], [3.639, 9.009, 23.594], [10.196, 3.895, 18.345], [3.203, 3.867, 16.346], [1.887, 6.242, 21.826], [7.136, 6.569, 23.638], [2.799, 6.831, 19.097], [7.135, 5.128, 22.113], [1.886, 3.714, 21.632], [8.296, 8.201, 18.353], [5.389, 3.711, 21.63], [3.635, 10.377, 22.118], [8.757, 9.867, 14.602], [8.885, 8.962, 21.632], [8.51, 8.729, 16.247], [0.137, 6.568, 23.641], [5.384, 0.99, 21.829], [7.136, 1.319, 23.639], [8.426, 6.88, 15.312], [10.183, 6.175, 16.098], [1.133, 2.588, 18.608], [8.885, 2.466, 23.214], [3.637, 3.76, 23.588], [6.13, 1.136, 17.647], [1.888, 7.713, 23.218], [1.886, 0.992, 21.828], [0.135, 1.32, 23.641], [3.638, 6.567, 23.639], [0.211, 10.654, 20.033], [8.911, 5.578, 17.779], [4.709, 4.42, 18.382], [0.136, 10.379, 22.117], [3.636, 5.128, 22.112], [8.994, 9.799, 19.304], [8.792, 0.143, 17.459], [6.751, 4.801, 18.246], [3.14, 5.55, 17.576], [7.298, 5.572, 19.985], [4.0, 7.029, 16.518], [4.132, 1.411, 15.533], [5.386, 7.714, 23.214], [1.886, 2.465, 23.216], [0.135, 9.01, 23.592], [5.313, 10.554, 19.147], [1.792, 9.958, 18.149], [4.998, 8.906, 18.164], [8.886, 0.989, 21.826], [1.936, 8.485, 19.566], [5.384, 8.962, 21.63], [7.981, 1.994, 16.92], [7.174, 10.388, 19.948], [5.386, 6.24, 21.824], [8.217, 3.149, 18.573], [7.133, 9.011, 23.589], [6.459, 3.482, 16.6], [7.136, 3.762, 23.59], [3.444, 10.097, 20.075], [0.133, 3.761, 23.588], [0.136, 5.129, 22.114], [8.886, 7.714, 23.217], [8.887, 6.241, 21.826], [10.486, 8.077, 19.631], [9.031, 6.603, 19.58], [6.345, 8.564, 15.986], [-0.461, 7.336, 13.157], [0.516, 5.486, 14.47], [1.297, 10.673, 13.904], [5.478, 9.935, 14.628], [6.27, 3.539, 14.248], [6.28, 6.538, 17.527], [1.074, 5.262, 17.374], [6.572, 6.238, 14.576], [6.122, 2.293, 11.832], [3.636, 2.181, 13.683], [8.189, 2.376, 8.873], [2.698, 10.635, 16.387], [7.649, 1.745, 14.794], [1.338, 2.632, 15.619], [9.69, 3.092, 16.464], [2.604, 5.033, 14.293], [9.603, 3.781, 13.902]]}, "run_times": ["melt and quench of 2 cells with the learned potential PET-MAD, 64 runs (162 atoms): 2,714 to 6,648 s each on 4 vCPUs (AMD EPYC, Intel Xeon).", "r²SCAN relaxation, 126 runs (162 atoms): 126 to 1,139 s each on 16 vCPUs (AMD EPYC, Intel Xeon).", "HSE06 single point, 3 runs (162 atoms): 479 to 527 s each on 16 vCPUs (AMD EPYC)."]}